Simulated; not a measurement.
{"material": "amorphous Ge₃₀Sb₂₁S₄₉", "nominal_atomic_percent": {"Ge": 30.0, "S": 49.0, "Sb": 21.0}, "how_its_cells_were_made": "A learned potential (a NEP) cooled 6 melts of about 100 atoms (starting temperature 1200 K) at 0.7 K/ps, under 0.3 GPa, and another, PET-MAD, annealed them. VASP, in r²SCAN+rVV10 without spin, then relaxed each glass's atoms and volume at 0 K. The melts were cooled under a load, which was chosen to bring six trial glasses near their measured densities. So fast a quench leaves more disorder than a real glass has, and the composition may really crystallise or unmix.", "cell": "Number 5 of 6. One cell's values scatter about the glass's.", "atoms_in_the_cell": {"Ge": 29, "S": 47, "Sb": 20}, "structure": {"method": "A learned potential's quench, last relaxed in r²SCAN+rVV10 by our DFT code.", "cubic_cell_side_angstrom": 13.552, "positions_angstrom": {"Ge": [[11.79, 1.92, 10.62], [12.22, 0.06, 0.59], [4.26, 9.6, 9.46], [10.04, 8.64, 3.42], [7.18, 3.64, 2.76], [4.28, 7.14, 12.35], [2.95, 6.21, 5.34], [4.92, 4.94, 8.92], [8.0, 11.73, 7.45], [7.69, 5.04, 6.74], [4.81, 3.32, 5.72], [2.65, 5.8, 2.87], [0.98, 0.43, 5.88], [1.79, 0.9, 0.0], [3.0, 9.62, 7.31], [4.74, 8.61, 3.16], [9.9, 0.76, 2.1], [6.57, 10.97, 9.5], [4.27, 12.78, 11.46], [11.17, 11.36, 6.17], [0.6, 6.42, 13.41], [2.68, 2.01, 3.31], [5.38, 10.16, 13.53], [4.63, 7.8, 6.38], [11.35, 2.66, 4.97], [0.0, 0.75, 9.13], [10.6, 8.96, 7.11], [9.89, 10.8, 9.9], [8.47, 0.86, 4.95]], "S": [[1.07, 7.17, 6.12], [4.36, 6.87, 1.84], [9.06, 2.88, 5.6], [0.16, 8.5, 12.68], [11.92, 9.73, 4.19], [5.83, 4.7, 4.32], [12.62, 0.62, 7.05], [2.81, 4.16, 6.26], [1.45, 12.49, 8.99], [11.26, 7.7, 1.69], [2.83, 0.28, 1.89], [1.66, 2.28, 8.99], [5.5, 1.89, 0.01], [2.4, 5.5, 12.6], [0.53, 12.68, 13.0], [4.34, 1.36, 4.71], [11.0, 2.72, 2.61], [7.01, 13.42, 6.32], [7.41, 1.33, 2.94], [3.13, 3.75, 2.01], [6.16, 8.34, 4.82], [5.67, 12.32, 13.17], [13.25, 8.2, 8.89], [5.46, 12.96, 9.55], [10.19, 13.22, 4.23], [11.87, 10.63, 10.83], [6.09, 6.69, 7.75], [0.62, 6.44, 2.12], [5.87, 10.24, 2.16], [8.9, 10.38, 5.87], [12.46, 4.66, 7.45], [11.19, 11.1, 0.72], [3.76, 7.52, 10.1], [4.18, 11.5, 6.57], [6.01, 3.11, 7.55], [12.36, 5.27, 12.61], [0.69, 2.06, 4.29], [9.33, 8.79, 9.05], [8.18, 11.46, 11.13], [9.98, 12.47, 8.37], [0.1, 2.36, 0.46], [10.89, 0.45, 12.12], [0.89, 11.98, 4.84], [2.73, 9.31, 3.86], [3.29, 9.43, 13.22], [7.79, 6.91, 1.74], [6.61, 8.74, 12.36]], "Sb": [[3.71, 1.84, 11.84], [9.65, 6.87, 5.57], [8.94, 4.13, 13.2], [3.28, 11.69, 4.29], [0.78, 6.05, 8.28], [6.13, 4.29, 0.36], [8.54, 1.28, 12.9], [2.53, 10.78, 11.15], [7.47, 2.15, 10.33], [8.97, 10.63, 1.76], [11.88, 8.13, 10.93], [12.03, 5.34, 5.1], [9.86, 2.43, 8.75], [7.16, 5.03, 10.58], [9.53, 5.29, 8.93], [9.5, 4.91, 2.39], [2.97, 0.48, 7.72], [12.83, 9.6, 1.84], [0.2, 3.44, 11.78], [8.82, 8.3, 0.01]]}}, "density": {"method": "The volume that VASP's r²SCAN+rVV10 gave after the learned potential's quench.", "known_error": "It was about 4% under the measured density in 32 chalcogenide glasses and films.", "g_per_cm3": 4.04}, "thermal_conductivity": {"method": "Calculated by the harmonic theory of Allen and Feldman, in r²SCAN+rVV10 without spin, by our plane-wave PAW DFT code. That relaxed the cell's atoms again at its volume, to 0.003 eV/Å, and found its force constants by perturbation theory, at 300 eV and Γ. They were interpolated to 4×4×4 wavevectors, with the long-ranged forces of the Born charges. A mode's diffusivity sums its couplings to the others by the heat flux, and we gave that sum's delta function a Gaussian's standard deviation of 0.53 meV, which is four spacings of the lower half of the modes. The modes have Bose–Einstein statistics, and the structure is frozen at every temperature. Anharmonicity, the long free paths of sound waves, any electrons' heat and a film's interfaces are left out.", "known_error": "It usually reads low, and it failed its check on changes. For about 35 chalcogenide glasses and films at room temperature, it gave a median of about 0.75 of the measured value, and 0.6 to 1.15 for eight in ten. Most bulk selenides read about 0.7, as did Ge₂Sb₂Te₅, the best-measured film, while one laboratory's films and two Te-rich glasses mostly read high. It followed the changes among bulk Ge–Ga–Se glasses, but among like tellurides it did worse than assuming none. Other temperatures are unchecked, and many such glasses soften or crystallise below 600 K.", "at_300_k_w_per_m_k": 0.214, "along_x_y_and_z_at_300_k_w_per_m_k": [0.186, 0.202, 0.253], "by_temperature_w_per_m_k": {"100 K": 0.178, "150 K": 0.197, "200 K": 0.206, "250 K": 0.211, "300 K": 0.214, "400 K": 0.217, "500 K": 0.218, "600 K": 0.219}}, "dielectric_response": {"method": "Perturbation theory in r²SCAN+rVV10 by our DFT code, on one shifted k-point, with the ions' part from the harmonic modes at Γ. One soft mode can dominate that part in a cell.", "known_error": "These weren't checked against measurements, and defect levels in a quenched cell's gap can inflate them. In 99 chalcogenide cells the electronic constant was a median 6% above that of a method in VASP, and the static one 9%. In this cell, the program warned that the k-points may be too few for this response.", "electronic_dielectric_constant": 10.8, "static_dielectric_constant": 22.8, "mean_born_charges_e": {"Ge": 2.34, "S": -2.12, "Sb": 1.58}}, "run_times": ["r²SCAN+rVV10 relaxation, perturbation theory with a field and Allen–Feldman sums in our DFT code (96 atoms): 511 s on 16 vCPUs (AMD EPYC)."]}